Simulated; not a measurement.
{"formula": "La3GaO6", "space_group": "Cmc2_1", "property": "point defect", "of": {"defect": "interstitial H"}, "method": {"name": "DD-RSH-CAM supercell at one k-point, with the atoms held where r²SCAN left them after a search in PBEsol, and corrected for its size", "program": "VASP 6.6.1, with our DFT code for the band gap and the permittivities, and pydefect 0.10.1 for the correction", "known_error": "Hydrogen's levels were 0.13 eV from measured ones on average in eight semiconductors, though in wide gaps it came out deep where a shallow state is also seen."}, "notes": ["Charges from +1 to −1 were calculated, in a supercell of 60 atoms whose images lie 9.5 Å apart. There, at one mean-value k-point, away from Γ, VASP relaxed eleven defect structures with PBEsol, and then, with r²SCAN, the best at each charge that the defect held. A relaxation stops, often at its first step in the second functional, once it is predicted to gain under 4 meV more in the first or 8 meV in the second, and that gain is counted. One that runs out of steps may have up to 50 meV left. The size correction (after Kumagai and Oba) uses a static permittivity of 16.4 to 18.5 by axis.", "VASP then ran DD-RSH-CAM on four of the defect's structures and on the perfect cell, with the atoms held. Those are the states that were stable in r²SCAN or might become so, and the hybrid hasn't tested any other charge. The valence-band top is the perfect cell's highest level, moved by r²SCAN's step from its k-point to the true top, and the gap of 6.7 eV is DD-RSH-CAM's by our DFT code. DD-RSH-CAM's share of exact exchange falls from 100% at short range to 25% at long range, which is the inverse of the crystal's electronic permittivity, and is half way between at 0.3 Å.", "Only its likeliest places were calculated, so a lower one may have been missed. Only the nearest neighbours are listed, so longer bonds may be left out.", "In our tests on nine oxides of Zn, Cd or main-group metals, DD-RSH-CAM's gap was always wider than the measured one, by 0.7 eV on average. So this gap may be too wide, and levels may lie nearer one edge or both than is given.", "The remaining notes are on the crystal's structure and ground state.", "The gap in r²SCAN is typically 20 to 30% too narrow, by our tests."], "caution": "Some of these results are doubtful; see the notes after them.", "values": {"host_band_gap_eV": 6.74, "stable_charges": [1, -1], "transition_levels": [{"charges": "+1/-1", "above_valence_band_eV": 4.68, "below_conduction_band_eV": 2.06}]}, "structure": {"cell": {"a": 9.404, "b": 11.829, "c": 5.684}, "sites": [["La", "4a", 0, 0.1053, 0], ["La", "8b", 0.1937, 0.3929, 0.0375], ["Ga", "4a", 0, 0.3085, 0.5752], ["O", "4a", 0, 0.286, 0.2537], ["O", "4a", 0, 0.4547, 0.6992], ["O", "8b", 0.1516, 0.2402, 0.7365], ["O", "8b", 0.159, 0.0114, 0.2719]], "relaxed_in": "r²SCAN", "starting_structure": "a calculated one from the Materials Project"}, "ground_state": {"method": "r²SCAN", "program": "our DFT code", "energy_above_hull_meV_per_atom": 0, "magnetic_order": "none"}, "notes_on_the_results": {"notes": ["As the Fermi level rises through the gap, the defect's charge goes from +1 to −1. (+1/−1) lies 4.68 eV above the valence-band top and 2.06 eV below the conduction-band bottom. It takes more than one electron at once (negative U), and there the charge 0 lies 1.45 eV higher.", "Counting from the valence-band top, the study from r²SCAN's energies, in HSE06's gap of 5.5 eV, has (+1/−1) at 3.53 eV. That puts (+1/−1) 1.95 eV below HSE06's conduction-band bottom.", "At a charge of +1, it has 1 O at 1.03 Å. At a charge of −1, it has 1 Ga at 1.73 Å and 2 La at 2.34 to 2.47 Å.", "Much of the conduction-band bottom lies on La, whose 4f levels r²SCAN misplaces, so the defect's levels are less sure than usual."]}, "run_times": {"this_property": ["Our DFT code, r²SCAN DFPT permittivity and Born charges with their ground state (20 atoms, 32 k-points, further k-points of its own for the field's response): 18 s on 16 vCPUs (AMD EPYC).", "Our DFT code, RPA@r²SCAN dielectric matrix at one q-point with its ground state (20 atoms, 2 k-points, 1,319 empty bands, 150 eV screening cutoff): 31 s on 16 vCPUs (AMD EPYC).", "Our DFT code, DD-RSH-CAM single point (20 atoms, 16 k-points): 76 s on 16 vCPUs (AMD EPYC).", "Our DFT code, DD-RSH-CAM's screened stand-in single point with band energies (20 atoms, 16 k-points, bands at 1 k-point): 82 s on 16 vCPUs (AMD EPYC).", "Our DFT code, r²SCAN single point (20 atoms, 32 k-points): 17 s on 4 vCPUs (AMD EPYC).", "Our DFT code, HSE06 single point with band energies (20 atoms, 16 k-points, bands at 1 k-point): 1.8 min on 16 vCPUs (AMD EPYC).", "Our DFT code, r²SCAN single point with band energies (20 atoms, 54 k-points, bands at 4 k-points): 24 s on 4 vCPUs (AMD EPYC).", "Our DFT code, r²SCAN DFPT Γ-point phonons, permittivity and Born charges with their ground state (20 atoms, 32 k-points, further k-points of its own for the field's response): 55 s on 16 vCPUs (AMD EPYC).", "pydefect, finite-size charge corrections, 19 runs: 2 to 4 s each on 4 vCPUs, summing to 45 s.", "Its runs, timed or not, include those on the perfect crystal, and the semilocal search for the defect's structures."]}}